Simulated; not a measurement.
{"formula": "Mg2NiRh", "space_group": "P4/mmm", "property": "Bader charges", "method": {"name": "r²SCAN, with Bader's analysis of the density", "program": "our DFT code", "known_error": "In our tests on over 100 crystals, our DFT code's and VASP's mean charges of an element differed by 0.01 e in the median, and by about 0.3 e at most, in perchlorates, where our DFT code's match a calculation with all the electrons."}, "notes": ["A Bader charge is not an oxidation state: in a salt it's usually smaller, and in an alloy it also counts how the atoms share the space.", "Our own script averages the atoms' charges, and gives any maximum of the density on a bond between two like atoms of a non-metal or metalloid to those atoms.", "Electrons between the atoms, as in an electride, count as an atom's unless the density has a maximum there."], "values": {"mean_charges_e": {"Mg": 1.57, "Ni": -1.22, "Rh": -1.92}, "mean_basin_volumes_Å3": {"Mg": 5.2, "Ni": 20.5, "Rh": 25.9}}, "structure": {"cell": {"a": 4.274, "c": 3.112}, "sites": [["Mg", "2e", 0, 0.5, 0.5], ["Ni", "1a", 0, 0, 0], ["Rh", "1c", 0.5, 0.5, 0]], "relaxed_in": "r²SCAN", "starting_structure": "a calculated one from the Alexandria database"}, "ground_state": {"method": "r²SCAN", "program": "our DFT code", "energy_above_hull_meV_per_atom": 25, "magnetic_order": "none"}, "run_times": {"this_property": ["Our DFT code, r²SCAN single point with Bader charges (4 atoms, 3,630 k-points): 17 s on 4 vCPUs (AMD EPYC)."]}}